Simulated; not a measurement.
{"formula": "RhICl2", "space_group": "C2/m", "property": "band gap", "method": {"name": "HSE06, without phonons or spin–orbit coupling, but for the values that name the coupling", "program": "dft", "known_error": "In our tests on 13 compounds of Ru, Rh or Os without moments, to which it gave under 2.3 eV, HSE06's gap was always wider than the measured one, by 0.35 eV on average."}, "notes": ["HSE06's band edges were sought on its k-mesh, at points where the ground state's bands lie at or near their edges, and where its own levels pointed to a narrower gap. So a place that symmetry doesn't fix is usually taken from those bands, and is only rough.", "The change that spin–orbit coupling makes to the gap is from HSE06 made self-consistent with it.", "Coordinates of k are in the reciprocal axes of the conventional cell."], "values": {"band_gap_eV": 2.12, "gap_type": "indirect", "valence_top_at": "zone-boundary point k = (0, 1, 0)", "conduction_bottom_at": "near k = (0.26, 0.97, 0.25)", "least_direct_gap_eV": 2.32, "least_direct_gap_at": "near k = (0.12, 1, 0.14)", "band_gap_with_spin_orbit_eV": 2.09, "least_direct_gap_with_spin_orbit_eV": 2.28}, "structure": {"cell": {"a": 6.068, "b": 11.241, "c": 6.125, "beta": 103.82}, "sites": [["Rh", "4g", 0, 0.1715, 0], ["I", "4i", 0.2225, 0, 0.2477], ["Cl", "8j", 0.2355, 0.3194, 0.2241]], "relaxed_in": "r²SCAN+rVV10", "starting_structure": "a calculated one from the Open Quantum Materials Database"}, "ground_state": {"method": "r²SCAN+rVV10", "program": "dft", "energy_above_hull_meV_per_atom": 3, "band_gap_eV": 1.14, "band_gap_with_spin_orbit_eV": 1.13, "magnetic_order": "none"}, "run_times": {"this_property": ["HSE06 single point with band energies, 2 runs (8 atoms): 9 s (3×3×3 k-mesh, bands at 3 k-points) and 29 s (80 k-points, bands at 6 k-points) on 16 vCPUs.", "HSE06+SOC single point with band energies (8 atoms, 3×3×3 k-mesh, bands at 3 k-points): 71 s on 16 vCPUs (Intel Xeon).", "Together these used 29 vCPU-minutes."]}}